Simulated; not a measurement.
{"formula": "PbSe2", "space_group": "Pnnm", "property": "spin–orbit splittings at the band edges", "method": {"name": "r²SCAN with spin–orbit coupling", "program": "dft", "known_error": "In our tests on 11 semiconductors with no atom heavier than tellurium, r²SCAN's split-off energies were typically 5% under the measured ones (in Carrier and Wei, arXiv:cond-mat/0403409), while its gaps are usually too narrow, and its spin splittings have had only one test against measurement (Sakano et al., arXiv:1205.3005)."}, "notes": ["The bands, and so the gap, were made self-consistent with spin–orbit coupling, with no atom moved.", "The crystal has an inversion, which with time reversal keeps every level twofold, so no band's spins are split.", "The ground state's gap with the coupling is from another run, whose band edges were sought in another way.", "Coordinates of k are in the reciprocal axes of the conventional cell.", "The remaining notes are on the crystal's structure and ground state.", "Without spin–orbit coupling, the gap in r²SCAN+rVV10 of a compound of Pb, Bi or Po can be far wider than the real one, as it is in PbTe and Bi₂Te₃.", "With spin–orbit coupling a gap in r²SCAN+rVV10 is usually too narrow, so it needn't be nearer the real one than the gap without."], "caution": "Some of these results are doubtful; see the notes after them.", "values": {"r²SCAN_gap_without_the_coupling_eV": 0.38, "r²SCAN_gap_with_the_coupling_eV": 0.06, "valence_top_at": "Γ", "conduction_bottom_at": "zone-boundary point k = (0.5, 0, 0.5)", "valence_spin_splitting_meV": 0, "valence_spin_splitting_coefficient_α_eV_Å": 0, "conduction_spin_splitting_meV": 0, "conduction_spin_splitting_coefficient_α_eV_Å": 0}, "structure": {"cell": {"a": 5.656, "b": 7.416, "c": 4.458}, "sites": [["Pb", "2a", 0, 0, 0], ["Se", "4g", 0.1545, 0.3922, 0]], "relaxed_in": "r²SCAN+rVV10", "starting_structure": "a calculated one from the Alexandria database"}, "ground_state": {"method": "r²SCAN+rVV10", "program": "dft", "energy_above_hull_meV_per_atom": 107, "magnetic_order": "none"}, "notes_on_the_results": {"notes": ["In so narrow a gap the coupling may have inverted the bands, which this calculation doesn't check.", "Without the coupling, neither edge is a threefold level that lies clear of the other bands, so no split-off energy is given.", "The remaining notes are on the crystal's structure and ground state.", "Another structure of this formula, one from the Materials Project in space group I4/mcm, lies 76 meV per atom below the crystal."]}, "run_times": {"this_property": ["r²SCAN single point, 2 runs (6 atoms): 5 s (48 k-points) and 8 s (200 k-points) on 4 vCPUs (AMD EPYC).", "r²SCAN single point with band energies, 4 runs (6 atoms, 120 k-points): from 7 s (bands at 26 k-points) to 15 s (bands at 137 k-points) on 4 vCPUs (AMD EPYC), summing to 38 s.", "r²SCAN+SOC single point with band energies (6 atoms, 72 k-points, with a search for the band edges over many further k-points): 9 s on 16 vCPUs (AMD EPYC).", "Together these used 5.8 vCPU-minutes."]}}